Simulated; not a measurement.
{"formula": "RbSrMnBr5", "space_group": "C2/c", "property": "magnetic ground state among collinear orders", "method": {"name": "r²SCAN+U+rVV10 (U = 1.7 eV on Mn)", "program": "dft", "known_error": "On oxides and halides with a U in our tests, it told rightly whether a magnet has a net moment or is an antiferromagnet in 158 of 184, missed measured ordered moments by 0.3 μB on average, and gave an order to 10 of 11 that really have none. Its competing phases and elements may have used any of our builds. Put on one zero, their energies agreed within 0.13 meV per atom in nine of ten, but about one magnetic run in fifty ended in another state."}, "notes": ["The moments are spins alone, and a site's is that within a sphere whose radius is about 0.4 of its atom's shortest bond.", "In our tests on five chlorides and bromides, the gap in r²SCAN with a U was up to 1.5 eV too narrow."], "caution": "Some of these results are doubtful; see the notes after them.", "values": {"magnetic_order": "ferromagnetic", "kind_of_order_is_decided_in_this_method": false, "net_moment_μB_per_formula_unit": 5.0, "magnetisation_T": 0.2, "site_moments_μB": {"Mn": 4.44}, "list_of_orders": [{"order": "spins opposed in all of the Mn–Mn pairs at 5.83 Å and none at 7.05 Å", "energy_meV_per_magnetic_atom": -0.2}, {"order": "spins opposed in half of the Mn–Mn pairs at 5.83 Å and half at 7.05 Å", "energy_meV_per_magnetic_atom": -0.2}, {"order": "spins opposed in none of the Mn–Mn pairs at 5.83 Å and all at 7.05 Å", "energy_meV_per_magnetic_atom": -0.2}, {"order": "spins opposed in half of the Mn–Mn pairs at 5.83 Å and none at 7.05 Å", "energy_meV_per_magnetic_atom": -0.2}, {"order": "parallel spins", "energy_meV_per_magnetic_atom": 0}]}, "structure": {"cell": {"a": 9.537, "b": 13.017, "c": 10.379, "beta": 112.29}, "sites": [["Rb", "4e", 0, 0.3561, 0.25], ["Sr", "4a", 0, 0, 0], ["Mn", "4e", 0, 0.683, 0.25], ["Br", "4e", 0, 0.102, 0.25], ["Br", "8f", 0.1288, 0.2092, 0.6271], ["Br", "8f", 0.1723, 0.4294, 0.9457]], "relaxed_in": "r²SCAN+U+rVV10 (U = 1.7 eV on Mn)", "starting_structure": "a calculated one from the Alexandria database"}, "ground_state": {"method": "r²SCAN+U+rVV10", "program": "dft", "energy_above_hull_meV_per_atom": 78}, "notes_on_the_results": {"notes": ["By their coarse meshes of k-points, the list's energies can be several meV off.", "The lowest orders that were compared lie within 1 meV per magnetic atom of each other, so in this method the crystal would order only below about 10 K, if at all, unless other pairs of spins couple more strongly.", "The magnetic order is undecided, since the lowest states are too close to rank with confidence. One of them has opposed spins and no net moment, and the values are for another.", "No state is clearly lower than this one, of those found from nine collinear starts. The list's distances and energies, per Mn, are from rougher runs with fewer k-points, on the structure relaxed from parallel spins. With the two compared states relaxed and with the full k-points, the lowest of them lies 0.1 meV per Mn below this state, which is too little to count. The gap depends on the order: in r²SCAN+U+rVV10 and on the same k-points, another state, with opposed spins and no net moment, has a gap that is 0.28 eV wider. The list leaves out further states, from −0.2 up."]}}